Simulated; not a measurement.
{"formula": "FeCo2NiN", "space_group": "P4/mmm", "property": "relaxed structure and formation energy", "method": {"name": "r²SCAN", "program": "dft", "known_error": "On magnetic metals in our tests, it missed measured formation enthalpies by 0.08 eV per atom and volumes by 2% on average. Its competing phases and elements may have used any of our builds. Put on one zero, their energies agreed within 0.13 meV per atom in nine of ten, but about one magnetic run in fifty ended in another state."}, "notes": ["A learned potential took the relaxation's first steps, and DFT finished it. No distortion of lower symmetry was looked for, except any that an order of spins or orbitals brings, so the crystal may be unstable against one.", "The hull is built from a list of measured and predicted phases of these elements, in the same method. Most of those were relaxed by a learned potential and then loosely by DFT, which in a few left the potential's cell as it was.", "In our tests the cohesive energies of 22 transition metals missed by 0.4 eV per atom on average, and a compound carries its elements' errors in proportion.", "The states at the Fermi level are averaged over about 0.1 eV.", "Our list of phases has no other structure of this formula, so none was compared.", "r²SCAN can give a metal moments that are too large, or that the real one lacks, and can choose the wrong order."], "values": {"formation_energy_eV_per_atom": -0.008, "energy_above_hull_meV_per_atom": 93, "cohesive_energy_eV_per_atom": 4.72, "band_gap_eV": 0.0, "states_at_fermi_level_per_eV_per_atom": 0.66, "unenhanced_sommerfeld_coefficient_mJ_per_K2_per_mol_of_atoms": 1.57, "density_g_per_cm3": 7.93, "volume_Å3_per_atom": 10.32, "magnetic_order": "ferromagnetic", "kind_of_order_is_decided_in_this_method": true, "net_moment_μB_per_formula_unit": 6.69, "dimensions_of_bonding": 3, "is_polar": false, "nearest_neighbours_Å": {"Co–N": 1.84, "Fe–N": 1.9, "Fe–Ni": 2.61}, "neighbours": {"Fe": "2 N at 1.90 Å (180° apart), 4 Ni at 2.61 Å and 8 Co at 2.65 Å", "Co": "2 N at 1.84 Å (180° apart), 4 Co at 2.61 Å, 4 Fe at 2.65 Å and 4 Ni at 2.65 Å", "Ni": "4 Fe at 2.61 Å and 8 Co at 2.65 Å [cuboctahedron]", "N": "4 Co at 1.84 Å and 2 Fe at 1.90 Å [NCo₄Fe₂ octahedron]"}, "shortest_distances_of_other_pairs_Å": {"Fe–Fe": 3.69, "Ni–Ni": 3.69}, "lowest_mixture_of_other_formulas": [{"formula": "FeCo", "space_group": "Pm-3m", "share_of_atoms": 0.32, "formation_energy_eV_per_atom": -0.219, "structure_is_from": "the Materials Project"}, {"formula": "Co3Ni", "space_group": "P6_3/mmc", "share_of_atoms": 0.32, "formation_energy_eV_per_atom": -0.021, "structure_is_from": "the Materials Project"}, {"formula": "N2", "space_group": "Pa-3", "share_of_atoms": 0.2, "formation_energy_eV_per_atom": -0.016, "structure_is_from": "the Materials Project"}, {"formula": "FeNi3", "space_group": "Pm-3m", "share_of_atoms": 0.16, "formation_energy_eV_per_atom": -0.13, "structure_is_from": "the Materials Project"}], "energy_above_that_mixture_meV_per_atom": 93}, "structure": {"cell": {"a": 3.687, "c": 3.796}, "sites": [["Fe", "1a", 0, 0, 0], ["Co", "2e", 0, 0.5, 0.5], ["Ni", "1c", 0.5, 0.5, 0], ["N", "1b", 0, 0, 0.5]], "relaxed_in": "r²SCAN", "before_relaxation": {"source": "a calculated one from the Alexandria database", "space_group": "P4/mmm", "cell": {"a": 3.711, "c": 3.791}, "sites": [["Fe", "1a", 0, 0, 0], ["Co", "2e", 0, 0.5, 0.5], ["Ni", "1c", 0.5, 0.5, 0], ["N", "1b", 0, 0, 0.5]]}}, "notes_on_the_results": {"notes": ["The formation energy is relative to ferromagnetic bcc Fe, ferromagnetic fcc Co (lower in r²SCAN than its usual form), ferromagnetic fcc Ni and N₂ molecules."]}, "run_times": {"relaxation_and_ground_state": ["The learned potential PET-OMat, first guess at the structure, which DFT may not use (5 atoms): 8 s on 4 vCPUs (AMD EPYC).", "r²SCAN single point, 13 runs: from 8 s (5 atoms, 864 k-points, light settings) to 58 s (10 atoms, 432 k-points, spin-polarised, light settings) on 4 vCPUs (Intel Xeon), summing to 5.2 min.", "r²SCAN single point, 4 runs (spin-polarised): from 13 s (20 atoms, 256 k-points, light settings) to 27 s (20 atoms, 480 k-points) on 16 vCPUs (AMD EPYC), summing to 68 s.", "r²SCAN relaxation, 2 runs (5 atoms, 686 k-points, spin-polarised, 6 steps): 30 to 32 s each on 4 vCPUs (Intel Xeon).", "r²SCAN relaxation, 2 runs (spin-polarised): 15 s (10 atoms, 384 k-points, 8 steps) and 34 s (20 atoms, 192 k-points, 7 steps) on 16 vCPUs (AMD EPYC).", "r²SCAN single point with band energies (5 atoms, 1,694 k-points, bands at 356 k-points, spin-polarised): 9 s on 16 vCPUs (AMD EPYC).", "Together these used 59 vCPU-minutes."]}}